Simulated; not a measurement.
{"formula": "AsP3", "space_group": "Cm", "property": "electric field gradients and quadrupole couplings", "method": {"name": "r²SCAN+rVV10", "program": "dft", "known_error": "In our tests on 74 crystals, 83 quadrupole couplings of various elements lay typically 10% from the measured ones, and within 25% four times in five, though small ones can be far off."}, "notes": ["The gradients are for atoms at rest. Vzz is the tensor's principal value of largest size. A coupling is the size of eQVzz/h, for the isotope's tabulated quadrupole moment Q (Stone, IAEA, INDC(NDS)-0833, 2021). A site's number counts its element's sites in the structure's order."], "caution": "The crystal's structure or ground state is in some doubt; see the notes after the results.", "values": {"sites": {"As": {"Vzz_1e21_V_per_m2": -11.7, "asymmetry": 0.17, "Vzz_axis": "at 54° to its shortest bond (to P)", "isotope": "75As", "quadrupole_coupling_size_MHz": 87.8, "highest_NQR_line_MHz": 44.1}, "P1": {"Vzz_1e21_V_per_m2": -6.6, "asymmetry": 0.1}, "P2": {"Vzz_1e21_V_per_m2": -7.37, "asymmetry": 0.11}, "P3": {"Vzz_1e21_V_per_m2": -5.87, "asymmetry": 0.12}}}, "structure": {"cell": {"a": 10.968, "b": 3.35, "c": 5.804, "beta": 121.92}, "sites": [["As", "2a", 0, 0, 0], ["P", "2a", 0.1423, 0, 0.8021], ["P", "2a", 0.5143, 0, 0.5098], ["P", "2a", 0.6437, 0, 0.3128]], "relaxed_in": "r²SCAN+rVV10", "starting_structure": "a calculated one from the Alexandria database"}, "ground_state": {"method": "r²SCAN+rVV10", "program": "dft", "energy_above_hull_meV_per_atom": 61, "magnetic_order": "none"}, "notes_on_the_results": {"notes": ["By Löwdin's projections, As's p orbital along the axis of Vzz holds 1.19 electrons, and the two across it 0.95 each on average. These counts move charge from anions to cations, so they compare only between sites with like neighbours, and to about 0.03 electron. In our tests such counts followed large changes of a gradient, but not always those of about 10%.", "The remaining notes are on the crystal's structure and ground state.", "In r²SCAN+rVV10, a gap as narrow as this crystal's is often half the real one, or less."]}, "run_times": {"this_property": ["r²SCAN+rVV10 single point with electric field gradients (4 atoms, 432 k-points): 14 s on 4 vCPUs (AMD EPYC).", "r²SCAN+rVV10 single point (4 atoms, 432 k-points): 18 s on 4 vCPUs (AMD EPYC).", "Together these used 2.1 vCPU-minutes."]}}